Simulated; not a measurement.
{"formula": "ZnSnBi2", "space_group": "I-42d", "property": "surface energy and work function", "of": {"face": "(0 0 1)", "terminations": ["2 Bi, with ZnSn at 1.63 Å beneath it as cut", "ZnSn, with 2 Bi at 1.63 Å beneath it as cut"]}, "method": {"name": "r²SCAN+rVV10 on a slab", "program": "dft", "known_error": "In our r²SCAN tests, work functions were 0.2 eV too low on average and up to 0.7 (37 faces of 16 crystals), and five elements' mean surface energies within 21% of measurement; compounds' are untested."}, "notes": ["The surface stress is rough: in our test on one face of a metal, it went from 0.8 to 1.9 N/m with the mesh and the thickness.", "The cut breaks 4.8 Sn–Bi (2.92 Å) and 4.8 Zn–Bi (2.71 Å) bonds per nm², for the two new faces together.", "The slab's two sides differ, so its energy and stress are their means, and any pair of numbers is in the order of the terminations.", "The slab is bare and stoichiometric. A learned potential (PET-OMat) chose its cut and starting positions, from which r²SCAN+rVV10 relaxed it, with its middle held. A reconstruction may have been missed, and no other thickness was tried.", "The values leave out spin–orbit coupling."], "caution": "Some of these results are doubtful; see the notes after them.", "values": {"mean_surface_energy_J_per_m2": 0.59, "work_function_eV": null, "mean_tensile_surface_stress_averaged_over_directions_N_per_m": 0.6, "outer_atoms_move_out_from_slab_middle_A": [{"Bi": {"least": -0.78, "greatest": 0.29}}, {"Zn": {"least": -0.86, "greatest": -0.63}, "Sn": {"least": -0.88, "greatest": 0.41}}]}, "structure": {"cell": {"a": 6.465, "c": 13.042}, "sites": [["Zn", "4a", 0, 0, 0], ["Sn", "4b", 0, 0, 0.5], ["Bi", "8d", 0.2218, 0.25, 0.125]], "relaxed_in": "r²SCAN+rVV10", "starting_structure": "a calculated one from the Alexandria database", "slab": {"atoms": 32, "thickness_A": 13.0, "surface_cell": {"a": 9.14, "b": 9.14, "gamma": 90.0}}}, "ground_state": {"method": "r²SCAN+rVV10", "program": "dft", "energy_above_hull_meV_per_atom": 76, "magnetic_order": "none"}, "notes_on_the_results": {"notes": ["The crystal has next to no gap, but the slab has one of 0.29 eV, and its Fermi level is taken at the middle of that. So its levels are unreliable, and aren't given as values.", "Relaxing forms new Zn–Sn bonds of 2.65 Å, and doubles the face's cell.", "It moves Zn atoms by up to 1.9 Å, so the values are of a face that has rearranged, and may no longer end as it was cut.", "Another cut of this face gives 0.66 J/m², as the mean of its two sides.", "Another cut of this face gives 0.63 J/m².", "The remaining notes are on the crystal's structure and ground state.", "The ground state's bands, in r²SCAN+rVV10, touch or overlap only slightly, and that functional can close a real gap.", "Spin–orbit coupling takes the ground state's density of states at the Fermi level from 0.05 to 0.12 per eV per atom."]}, "run_times": {"this_property": ["The learned potential PET-OMat, first guess at the structure, which DFT may not use (8 atoms): 8 s on 4 vCPUs (Intel Xeon).", "The learned potential PET-OMat, screening and relaxations of candidate slabs, 4 runs (at most 112 atoms): from 31 s (1 face) to 4.1 min (13 faces) on 16 vCPUs, summing to 6.7 min.", "r²SCAN+rVV10 relaxation in a fixed cell, 5 runs (cell with vacuum): from 66 s (16 atoms, 36 k-points, 6 steps) to 6.2 min (48 atoms, 18 k-points, 7 steps) on 16 vCPUs, summing to 12 min.", "r²SCAN+rVV10 relaxation in a fixed cell, 2 runs (cell with vacuum): 7 s (32 atoms, 16 k-points, 7 steps) and 8 s (48 atoms, 15 k-points, 6 steps) on one H100 GPU.", "r²SCAN+rVV10 single point, 3 runs: from 48 s (8 atoms, 735 k-points) to 3.6 min (24 atoms, 49 k-points, cell with vacuum) on 4 vCPUs, summing to 7.5 min.", "r²SCAN+rVV10 single point, 11 runs: from 31 s (16 atoms, 360 k-points) to 3.5 min (48 atoms, 35 k-points, cell with vacuum) on 16 vCPUs, summing to 20 min.", "r²SCAN+rVV10 single point with band energies, 2 runs (32 atoms, bands at 14 k-points, cell with vacuum): 1.9 min (45 k-points) and 3.0 min (36 k-points) on 16 vCPUs (Intel Xeon).", "Together these used 12 vCPU-hours and 16 s of an H100.", "These runs were for 7 cuts of its faces together."]}}